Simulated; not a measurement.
{"formula": "Mg6Ni5Rh", "space_group": "Cmmm", "property": "relaxed structure and formation energy", "method": {"name": "r²SCAN", "program": "dft", "known_error": "On magnetic metals in our tests, it missed measured formation enthalpies by 0.08 eV per atom and volumes by 2% on average. Its competing phases and elements may have used any of our builds. Put on one zero, their energies agreed within 0.13 meV per atom in nine of ten, but about one magnetic run in fifty ended in another state."}, "notes": ["A learned potential took the relaxation's first steps, and DFT finished it. No distortion of lower symmetry was looked for, except any that an order of spins or orbitals brings, so the crystal may be unstable against one.", "The hull is built from a list of measured and predicted phases of these elements, in the same method. Most of those were relaxed by a learned potential and then loosely by DFT, which in a few left the potential's cell as it was.", "In our tests the cohesive energies of 22 transition metals missed by 0.4 eV per atom on average, and a compound carries its elements' errors in proportion.", "The states at the Fermi level are averaged over about 0.1 eV.", "A label such as Mg1 counts that element's sites, in the structure's order.", "The formation energy is relative to hcp Mg, ferromagnetic fcc Ni and fcc Rh.", "Our list of phases has no other structure of this formula, so none was compared."], "caution": "Some of these results are doubtful; see the notes after them.", "values": {"formation_energy_eV_per_atom": -0.17, "energy_above_hull_meV_per_atom": 53, "cohesive_energy_eV_per_atom": 3.42, "band_gap_eV": 0.0, "states_at_fermi_level_per_eV_per_atom": 0.32, "unenhanced_sommerfeld_coefficient_mJ_per_K2_per_mol_of_atoms": 0.76, "density_g_per_cm3": 5.42, "volume_Å3_per_atom": 13.84, "magnetic_order": "ferromagnetic", "kind_of_order_is_decided_in_this_method": false, "net_moment_μB_per_formula_unit": 0.32, "dimensions_of_bonding": 3, "is_polar": false, "nearest_neighbours_Å": {"Mg–Ni": 2.6, "Mg–Rh": 2.63}, "neighbours": {"Mg1": "6 Ni (2 at 2.61, 2 at 2.62 and 2 at 2.64 Å), 2 Rh at 2.63 Å and 6 Mg (1 at 3.01, 4 at 3.03 and 1 at 3.05 Å)", "Mg2": "7 Ni at 2.60 to 2.63 Å, 1 Rh at 2.63 Å and 6 Mg (2 at 3.01, 1 at 3.02 and 3 at 3.03 Å)", "Ni1": "8 Mg (4 at 2.61 and 4 at 2.63 Å), 2 Rh at 3.03 Å and 4 Ni at 3.03 Å", "Ni2": "8 Mg (2 at 2.61 and 6 at 2.62 Å) and 6 Ni (2 at 3.01 and 4 at 3.03 Å)", "Ni3": "8 Mg (2 at 2.60, 4 at 2.62 and 2 at 2.64 Å), 4 Ni (2 at 3.01 and 2 at 3.03 Å) and 2 Rh at 3.03 Å", "Rh": "8 Mg at 2.63 Å and 6 Ni at 3.03 Å"}, "lowest_mixture_of_other_formulas": [{"formula": "MgNi2", "space_group": "P6_3/mmc", "share_of_atoms": 0.625, "formation_energy_eV_per_atom": -0.167, "structure_is_from": "the Materials Project"}, {"formula": "Mg44Rh7", "space_group": "F-43m", "share_of_atoms": 0.212, "formation_energy_eV_per_atom": -0.228, "structure_is_from": "the Materials Project"}, {"formula": "Mg2Rh", "space_group": "I4/mmm", "share_of_atoms": 0.163, "formation_energy_eV_per_atom": -0.429, "structure_is_from": "the Materials Project"}], "energy_above_that_mixture_meV_per_atom": 53}, "structure": {"cell": {"a": 4.278, "b": 12.834, "c": 6.051}, "sites": [["Mg", "4k", 0, 0, 0.2483], ["Mg", "8n", 0, 0.3327, 0.2496], ["Ni", "2b", 0.5, 0, 0], ["Ni", "4i", 0, 0.1673, 0], ["Ni", "4j", 0, 0.1676, 0.5], ["Rh", "2c", 0.5, 0, 0.5]], "relaxed_in": "r²SCAN", "before_relaxation": {"source": "a calculated one from the Alexandria database", "space_group": "Cmmm", "cell": {"a": 4.298, "b": 12.876, "c": 6.195}, "sites": [["Mg", "4k", 0, 0, 0.2479], ["Mg", "8n", 0, 0.3322, 0.2494], ["Ni", "2b", 0.5, 0, 0], ["Ni", "4i", 0, 0.1671, 0], ["Ni", "4j", 0, 0.1673, 0.5], ["Rh", "2c", 0.5, 0, 0.5]]}}, "notes_on_the_results": {"notes": ["The magnetic order is undecided, since the lowest states are too close to rank with confidence. DFT often gives a metal weak moments that the real one lacks, so this one's may not be real."]}, "run_times": {"relaxation_and_ground_state": ["The learned potential PET-OMat, first guess at the structure, which DFT may not use (12 atoms): 10 s on 4 vCPUs (AMD EPYC).", "r²SCAN single point, 5 runs (12 atoms): from 9 s (192 k-points, light settings) to 69 s (192 k-points, spin-polarised, light settings) on 4 vCPUs, summing to 2.3 min.", "r²SCAN single point, 12 runs (spin-polarised): from 16 s to 52 s (both of those: 24 atoms, 96 k-points, light settings) on 16 vCPUs (AMD EPYC), summing to 6.1 min.", "r²SCAN relaxation, 2 runs (12 atoms): 17 s (540 k-points, 4 steps) and 32 s (216 k-points, spin-polarised, 6 steps) on 16 vCPUs (AMD EPYC).", "r²SCAN single point with band energies (12 atoms, 540 k-points, bands at 238 k-points, spin-polarised): 24 s on 16 vCPUs (AMD EPYC).", "Together these used 2.1 vCPU-hours."]}}